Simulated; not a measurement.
{"formula": "CeNiZn2", "space_group": "Cmcm", "property": "Bader charges", "method": {"name": "r²SCAN, with Bader's analysis of the density", "program": "our DFT code", "known_error": "In our tests on over 100 crystals, our DFT code's and VASP's mean charges of an element differed by 0.01 e in the median, and by about 0.3 e at most, in perchlorates, where our DFT code's match a calculation with all the electrons."}, "notes": ["A Bader charge is not an oxidation state: in a salt it's usually smaller, and in an alloy it also counts how the atoms share the space.", "Our own script averages the atoms' charges, and gives any maximum of the density on a bond between two like atoms of a non-metal or metalloid to those atoms.", "Electrons between the atoms, as in an electride, count as an atom's unless the density has a maximum there.", "The remaining notes are on the crystal's structure and ground state.", "r²SCAN leaves the 4f electron of trivalent Ce at the Fermi level, which can make an insulator a metal. A partly filled 4f shell has several states in r²SCAN, and a calculation can end in one that is up to 0.1 eV per atom above the lowest.", "r²SCAN can give a metal moments that are too large, or that the real one lacks, and can choose the wrong order."], "caution": "The crystal's structure or ground state is in some doubt; see the notes after the results.", "values": {"mean_charges_e": {"Ce": 1.27, "Ni": -0.73, "Zn": -0.27}, "mean_basin_volumes_Å3": {"Ce": 20.5, "Ni": 15.6, "Zn": 16.7}}, "structure": {"cell": {"a": 4.122, "b": 9.196, "c": 7.324}, "sites": [["Ce", "4c", 0, 0.0591, 0.25], ["Ni", "4c", 0, 0.7928, 0.25], ["Zn", "8f", 0, 0.3466, 0.0516]], "relaxed_in": "r²SCAN", "starting_structure": "a calculated one from the Alexandria database"}, "ground_state": {"method": "r²SCAN", "program": "our DFT code", "energy_above_hull_meV_per_atom": 0, "magnetic_order": "antiferromagnetic"}, "notes_on_the_results": {"notes": ["The remaining notes are on the crystal's structure and ground state.", "In its magnetic order, a distortion strains the crystal by up to 0.5% and shifts atoms by up to 0.02 Å, which is averaged out in the structure that is given."]}, "run_times": {"this_property": ["Our DFT code, r²SCAN single point with Bader charges (16 atoms, 384 k-points, spin-polarised): 9.0 min on 16 vCPUs (Intel Xeon)."]}}